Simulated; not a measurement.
{"formula": "Sm", "space_group": "R-3m", "property": "sound speeds, the Debye temperature, and rough estimates of the thermal conductivity", "method": {"name": "Christoffel's equation for sound, starting from the crystal as relaxed in vdW-DF-cx", "program": "VASP 6.6.1", "run_in": "vdW-DF-cx", "by_quantity": ["Debye temperature, longitudinal speed of sound, transverse speed of sound: vdW-DF-cx, from the elastic constants"], "in_general": "The elastic constants, from strained cells in the ground state's own method, give the speeds and the Debye temperature. Cahill's model gives the conductivity of a glass, and Slack's formula a rough one for the crystal, with no scattering calculated and the anharmonicity guessed from Poisson's ratio. In our test on 51 measured crystals, with r²SCAN's elastic constants, Slack's was typically off by a factor of 2.6, either way. The ground state's own program gives the stresses. Our own scripts fit the elastic constants to them, and apply the published formulas.", "caveats": ["Our PAW files hold the 4f electrons of Sm in the core, as those of a trivalent ion, so its 4f moments and levels are left out unless a method treats that shell by name."]}, "structure": {"cell": {"a": 3.581, "c": 25.799}, "sites": [["Sm", "3a", 0, 0, 0], ["Sm", "6c", 0, 0, 0.2226]], "relaxed_in": "vdW-DF-cx", "starting_structure": "a measured one from the Crystallography Open Database"}, "values": {"longitudinal_sound_speed_of_a_polycrystal_in_km/s": 3.03, "shear_sound_speed_of_a_polycrystal_in_km/s": 1.76, "Debye_mean_of_the_sound_speeds_in_km/s": 1.94, "highest_sound_speed_in_any_direction_in_km/s": 3.24, "lowest_sound_speed_in_any_direction_in_km/s": 1.57, "acoustic_impedance_of_a_polycrystal_in_MRayl": 23.8, "Debye_temperature_from_the_elastic_constants_in_K": 183, "least_lattice_thermal_conductivity_at_300_K_by_Cahill's_model_in_W/(m_K)": 0.35, "lattice_thermal_conductivity_at_300_K_by_Slack's_formula_in_W/(m_K)": null}, "notes_on_the_results": {"notes": ["Sound, from the elastic constants by VASP's vdW-DF-cx: in a polycrystal 3.03 km/s lengthwise and 1.76 in shear, from a bulk modulus of 39.9 GPa, a shear modulus of 24.2 GPa and a density of 7.84 g/cm³. Its acoustic impedance is 23.8 MRayl.", "The three waves' speeds in km/s are 3.09, 1.85 and 1.57 along a; 3.24, 1.64 and 1.64 along c. Over all directions they range from 1.57 to 3.24.", "Debye temperature: 183 K, from a mean speed of 1.94 km/s, which is over the single crystal's directions and weights the slowest waves most.", "Cahill's model gives 0.35 W/(m K) at 300 K for the conductivity that its lattice would have as a glass, which is roughly the least that it could have.", "In vdW-DF-cx it is a metal, whose electrons carry and scatter heat, so Slack's estimate is left out."]}, "run_times": {"this_calculation": ["The learned potential PET-OMat, finite-difference Hessian to precondition DFT's relaxation, 4 runs (3 atoms): 8 to 9 s each on 4 vCPUs (Intel Xeon), summing to 34 s.", "VASP, vdW-DF-cx relaxation in a fixed cell for the elastic constants, 4 runs (3 atoms, 21×21×21 k-mesh): from 24 min (2 steps) to 34 min (3 steps) on 16 vCPUs (AMD EPYC), summing to 2.0 h.", "Together these used 31 vCPU-hours."]}}